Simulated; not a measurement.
{"material": "amorphous SiO₂/largely crystalline HfO₂ with an oxide layer of 75% Ho and 25% Ce", "family": "dipole layers between amorphous silica and largely crystalline hafnia", "design": {"dopant": "Ho", "codopant": "Ce", "share": 25}, "added_cations_1e14_per_cm2": {"Ce": 1.81, "Ho": 5.44}, "method": "Learned potentials made this structure. NEP89 quenched the two films, and PET-MAD relaxed them, and then, with every mass set to 25 u, melted the middle of the stack at 5000 K, held it at 3200 K for 4.5 ps, cooled it to 1400 K in 9 ps and then to 100 K, and relaxed it. r²SCAN in our DFT code at 500 eV (PAW, Γ point, dipole correction) then relaxed it for up to 12 steps, towards 0.12 eV/Å. Atoms tagged 0 stayed where the potentials put them, and those tagged 2 moved as one body. The undoped stacks' and crystalline oxides' values were calculated beforehand in our DFT code, with the same PAW files. A threshold shift is the vacuum step of a blank, which is the same stack with a layer of HfO₂, less this stack's. The learned potential is poor for open 4f shells, so it melted Y in place of Ho, and only the DFT relaxation tells the two apart. There Ho is trivalent, with its 4f electrons held in the core, so their levels are left out of the gap.", "check_against_measurements": "This method missed its check: for six elements, differences between mean shifts were 0.32 V off, where 0.25 was allowed and predicting no change gives 0.44. That supports a large change's direction, and not its size. The other quantities are unchecked. No measured shift was compared for Ce. No measured shift was compared for Ho.", "limits": "There is no silicon channel, gate metal or fixed charge, and the layer was put at the interface by hand. The potentials have no explicit long-range electrostatics. PET-MAD's energies favour large dipoles more than r²SCAN's do, so it probably exaggerates differences between layers. The slab's free faces can set its gap. The melt's height is fixed by an assumed volume for each oxide, which the added thickness mostly repeats.", "note": "This is one small glass. Its step scatters from glass to glass by 0.6 to 1.2 V, depending on the layer, so only the mean of many is a prediction. A state's shares are as our DFT code divides it among the atoms, and another division would give other shares.", "caution": "Some of these results are doubtful; see the notes after them.", "zero_of_the_shifts": "The blank only adds HfO₂ to HfO₂, which should shift nothing, yet its vacuum step lies 0.26 ± 0.05 V from that of the stack with no layer, for an unknown cause. So the zero of these shifts is unsure by about that much, and those from the blank were mostly more negative than the measured ones.", "threshold_shift_of_all_cells_V": {"mean": -0.411, "standard_error": 0.067, "cells": 126, "mean_from_the_stack_with_no_layer": -0.133}, "r2SCAN": {"vacuum_step_hafnia_less_silica_eV": 0.733, "slab_gap_eV": 1.075, "highest_filled_state_shares": {"O": 0.95, "Si": 0.0, "Hf": 0.04, "Ho": 0.0, "Ce": 0.0}, "lowest_empty_state_shares": {"O": 0.04, "Si": 0.0, "Hf": 0.0, "Ho": 0.0, "Ce": 0.96}, "threshold_shift_V": -1.467, "largest_force_left_eV_per_angstrom": 0.069, "dopants": {"Ce": {"effective_coordination_number": 5.79, "oxygen_bond_angstrom": 2.292, "share_of_its_oxygens_on_Si": 0.23, "share_of_its_oxygens_on_Hf": 0.77}, "Ho": {"effective_coordination_number": 5.17, "oxygen_bond_angstrom": 2.25, "share_of_its_oxygens_on_Si": 0.42, "share_of_its_oxygens_on_Hf": 0.58}}, "Si_O_Si_bridges": 40, "oxygens_on_one_Si": 16, "O_O_bonds": 0}, "structure_from_the_learned_potentials": {"cell_angstrom": [10.5, 10.5, 30.0], "elements": "O O Si O O O O O O O Si O O O Si Si O O Si Si O O Si Si O O Si O Si Si O Si Si Si Si Si O Si Si O Si O Si O O O O O Si O O O O O O Si O O O O O O O Si O O Si O O O O O O Hf Hf Hf O O O Hf O O O O O Hf O O O Hf Hf Hf O O O Hf O O O O O Hf O O O O O O O Hf O O O O Hf O Hf O O Hf Hf O O O Hf O O O O O Hf O Hf Hf Hf Hf O Hf O O O Hf O Hf O Ho O Ho O O O Ho O Ho O O O O Ce Ho O O Ce Ho O", "tags": "101000101101001011110110100000111000111111111010111100001000001000010111221122212111221111121222212112122121221211111212211122222221111211122221111111111111111111111", "positions_angstrom": [[8.396, 8.673, 10.365], [10.096, 2.97, 6.393], [0.935, 9.835, 11.501], [10.276, 7.886, 8.516], [8.275, 9.634, 7.873], [0.673, 5.413, 7.635], [8.58, 5.367, 10.467], [6.567, 9.819, 5.728], [1.198, 6.294, 10.125], [2.419, 9.572, 12.109], [7.968, 6.648, 6.742], [6.34, 6.46, 15.374], [10.433, 0.871, 7.938], [6.603, 4.826, 8.734], [5.764, 5.053, 14.902], [10.237, 1.318, 6.383], [1.114, 5.909, 16.306], [9.177, 2.23, 13.389], [6.574, 10.256, 13.352], [2.346, 5.436, 10.883], [8.426, 7.992, 5.886], [5.474, 7.665, 12.229], [10.05, 10.28, 16.236], [3.906, 7.888, 8.292], [3.565, 6.433, 11.327], [9.047, 0.356, 5.759], [1.273, 0.52, 8.769], [5.052, 3.951, 6.913], [8.095, 9.594, 6.26], [8.754, 8.41, 8.825], [7.593, 3.235, 10.647], [4.953, 6.167, 12.18], [3.078, 2.778, 9.881], [2.573, 0.771, 6.229], [4.541, 2.48, 7.363], [5.128, 10.182, 6.393], [10.41, 8.703, 11.97], [10.477, 2.16, 12.521], [8.782, 8.526, 11.957], [8.014, 9.796, 12.719], [7.061, 4.792, 10.256], [5.876, 5.085, 11.318], [2.72, 3.137, 12.825], [2.79, 4.354, 9.752], [3.506, 2.516, 11.446], [2.347, 10.496, 7.664], [9.956, 9.707, 17.834], [4.578, 6.407, 8.143], [9.177, 3.821, 10.336], [10.301, 3.28, 11.313], [4.768, 5.389, 13.571], [6.691, 1.285, 13.918], [7.896, 7.128, 8.311], [5.435, 1.147, 7.075], [3.135, 2.264, 6.567], [9.962, 4.317, 7.355], [5.46, 0.059, 12.125], [4.354, 2.448, 8.97], [2.32, 7.533, 8.053], [6.473, 6.124, 6.385], [8.878, 5.3, 6.632], [1.109, 0.936, 5.548], [4.131, 8.647, 9.698], [0.96, 6.769, 8.529], [9.624, 3.639, 8.802], [4.681, 8.892, 7.278], [5.628, 5.337, 7.536], [1.817, 1.879, 9.483], [3.78, 10.468, 5.469], [0.233, 0.741, 11.828], [1.368, 2.442, 13.303], [1.092, 9.877, 9.873], [5.763, 5.677, 22.52], [7.018, 2.175, 24.102], [8.196, 2.41, 15.128], [5.317, 2.075, 20.384], [8.486, 5.679, 22.707], [5.764, 2.176, 22.519], [5.726, 0.426, 24.476], [6.111, 8.834, 20.399], [5.724, 7.432, 24.476], [4.346, 0.334, 20.827], [6.975, 2.517, 16.732], [4.854, 5.187, 18.491], [0.471, 3.928, 24.468], [9.602, 7.427, 22.995], [4.982, 4.297, 16.117], [9.988, 7.37, 20.931], [9.717, 3.958, 20.817], [4.247, 9.071, 11.558], [8.643, 2.217, 20.338], [7.02, 9.174, 24.102], [0.682, 0.88, 16.132], [3.238, 2.178, 22.716], [5.766, 9.172, 22.518], [9.601, 3.927, 22.994], [0.472, 0.427, 24.469], [6.946, 3.327, 19.879], [8.488, 9.176, 22.708], [2.471, 5.764, 19.793], [9.662, 0.438, 20.855], [4.35, 7.43, 23.006], [10.146, 6.773, 18.619], [8.168, 7.425, 24.525], [2.913, 3.927, 24.528], [8.584, 0.468, 15.869], [5.725, 3.93, 24.477], [3.238, 10.252, 17.147], [8.165, 3.927, 24.52], [1.763, 9.176, 24.101], [5.664, 0.309, 16.453], [0.471, 7.427, 24.469], [1.566, 8.855, 19.29], [3.254, 7.359, 16.978], [6.364, 3.936, 18.0], [6.966, 0.776, 20.153], [0.452, 5.596, 20.213], [0.514, 5.671, 22.512], [4.427, 3.862, 20.922], [1.764, 5.675, 24.1], [7.02, 5.677, 24.101], [6.453, 6.952, 19.659], [0.596, 4.336, 18.503], [9.606, 3.465, 16.0], [9.601, 0.428, 22.996], [3.236, 9.18, 22.716], [2.912, 0.428, 24.531], [3.237, 5.679, 22.714], [0.511, 2.175, 22.514], [8.167, 0.426, 24.523], [4.352, 0.428, 23.007], [2.026, 1.204, 19.294], [3.102, 10.143, 19.164], [10.174, 9.175, 20.008], [8.03, 7.208, 18.288], [4.352, 3.93, 23.004], [4.413, 7.698, 20.929], [9.93, 5.132, 17.002], [7.953, 5.124, 18.027], [0.513, 9.172, 22.514], [8.484, 2.176, 22.707], [1.765, 2.177, 24.1], [2.91, 7.427, 24.529], [4.494, 5.792, 20.306], [5.196, 9.415, 18.767], [0.769, 2.14, 17.877], [6.805, 3.92, 14.231], [5.786, 2.708, 12.628], [6.086, 9.179, 14.426], [8.114, 8.891, 19.57], [9.079, 1.836, 18.514], [8.025, 7.908, 14.883], [4.989, 2.211, 18.424], [2.895, 5.174, 17.402], [8.399, 7.264, 12.823], [7.156, 8.562, 17.063], [8.974, 6.784, 16.416], [2.184, 4.6, 12.28], [7.288, 0.306, 17.85], [1.114, 7.971, 17.047], [2.61, 2.994, 16.875], [3.92, 2.813, 13.842], [4.127, 1.769, 16.31], [4.945, 8.657, 16.549], [10.269, 8.933, 15.386]]}, "structure_after_r2SCAN": {"cell_angstrom": [10.5, 10.5, 30.0], "elements": "O O Si O O O O O O O Si O O O Si Si O O Si Si O O Si Si O O Si O Si Si O Si Si Si Si Si O Si Si O Si O Si O O O O O Si O O O O O O Si O O O O O O O Si O O Si O O O O O O Hf Hf Hf O O O Hf O O O O O Hf O O O Hf Hf Hf O O O Hf O O O O O Hf O O O O O O O Hf O O O O Hf O Hf O O Hf Hf O O O Hf O O O O O Hf O Hf Hf Hf Hf O Hf O O O Hf O Hf O Ho O Ho O O O Ho O Ho O O O O Ce Ho O O Ce Ho O", "tags": "101000101101001011110110100000111000111111111010111100001000001000010111221122212111221111121222212112122121221211111212211122222221111211122221111111111111111111111", "positions_angstrom": [[8.389, 8.712, 10.351], [10.096, 2.97, 6.393], [0.905, 9.886, 11.51], [10.276, 7.886, 8.516], [8.275, 9.634, 7.873], [0.673, 5.413, 7.635], [8.643, 5.421, 10.424], [6.567, 9.819, 5.728], [1.149, 6.294, 10.111], [2.414, 9.67, 12.08], [7.968, 6.648, 6.742], [6.281, 6.707, 15.131], [10.433, 0.871, 7.938], [6.603, 4.826, 8.734], [5.709, 5.28, 14.77], [10.237, 1.318, 6.383], [0.93, 6.39, 16.24], [9.232, 2.393, 13.428], [6.54, 10.528, 13.203], [2.312, 5.435, 10.829], [8.426, 7.992, 5.886], [5.358, 7.8, 12.183], [9.893, 10.698, 16.2], [3.906, 7.888, 8.292], [3.568, 6.402, 11.157], [9.047, 0.356, 5.759], [1.273, 0.52, 8.769], [5.052, 3.951, 6.913], [8.095, 9.594, 6.26], [8.754, 8.41, 8.825], [7.599, 3.319, 10.663], [4.91, 6.283, 12.07], [3.071, 2.796, 9.867], [2.573, 0.771, 6.229], [4.541, 2.48, 7.363], [5.128, 10.182, 6.393], [10.381, 8.754, 11.982], [10.485, 2.209, 12.525], [8.748, 8.622, 11.962], [7.978, 9.934, 12.669], [7.113, 4.878, 10.239], [5.94, 5.254, 11.271], [2.71, 3.213, 12.804], [2.715, 4.347, 9.686], [3.519, 2.606, 11.43], [2.347, 10.496, 7.664], [9.704, 10.106, 17.764], [4.578, 6.407, 8.143], [9.195, 3.854, 10.341], [10.336, 3.305, 11.284], [4.689, 5.471, 13.433], [6.73, 1.552, 13.719], [7.896, 7.128, 8.311], [5.435, 1.147, 7.075], [3.135, 2.264, 6.567], [9.962, 4.317, 7.355], [5.49, 0.287, 11.913], [4.354, 2.448, 8.97], [2.32, 7.533, 8.053], [6.473, 6.124, 6.385], [8.878, 5.3, 6.632], [1.109, 0.936, 5.548], [4.115, 8.684, 9.687], [0.96, 6.769, 8.529], [9.624, 3.639, 8.802], [4.681, 8.892, 7.278], [5.628, 5.337, 7.536], [1.835, 1.858, 9.492], [3.78, 10.468, 5.469], [0.179, 0.784, 11.821], [1.409, 2.434, 13.266], [1.052, 9.891, 9.874], [5.563, 6.161, 22.403], [6.818, 2.659, 23.984], [8.146, 2.768, 15.084], [5.107, 2.56, 20.27], [8.286, 6.163, 22.589], [5.564, 2.659, 22.402], [5.526, 0.91, 24.359], [5.895, 9.356, 20.306], [5.524, 7.916, 24.358], [4.201, 0.763, 20.7], [6.975, 2.883, 16.72], [4.675, 5.625, 18.365], [0.271, 4.411, 24.35], [9.402, 7.911, 22.877], [4.956, 4.567, 16.006], [9.762, 7.835, 20.819], [9.517, 4.442, 20.691], [4.26, 9.275, 11.513], [8.451, 2.702, 20.247], [6.82, 9.658, 23.984], [0.468, 1.366, 16.151], [3.038, 2.662, 22.598], [5.566, 9.656, 22.401], [9.4, 4.411, 22.876], [0.272, 0.91, 24.351], [6.747, 3.771, 19.754], [8.288, 9.66, 22.59], [2.293, 6.254, 19.691], [9.455, 0.914, 20.749], [4.15, 7.914, 22.888], [9.962, 7.215, 18.527], [7.967, 7.909, 24.407], [2.712, 4.411, 24.41], [8.408, 0.814, 15.798], [5.524, 4.413, 24.359], [3.009, 10.595, 17.035], [7.965, 4.411, 24.403], [1.563, 9.66, 23.984], [5.433, 0.772, 16.295], [0.27, 7.911, 24.351], [1.326, 9.374, 19.209], [3.064, 7.799, 16.968], [6.184, 4.372, 17.854], [6.758, 1.229, 20.01], [0.27, 6.084, 20.141], [0.314, 6.155, 22.394], [4.241, 4.346, 20.793], [1.564, 6.159, 23.983], [6.819, 6.161, 23.984], [6.249, 7.426, 19.577], [0.452, 4.819, 18.412], [9.482, 3.934, 15.904], [9.401, 0.912, 22.878], [3.036, 9.664, 22.598], [2.712, 0.912, 24.413], [3.036, 6.163, 22.597], [0.311, 2.659, 22.396], [7.967, 0.91, 24.406], [4.152, 0.912, 22.89], [2.054, 1.731, 19.075], [2.931, 10.548, 19.078], [9.939, 9.646, 19.933], [7.824, 7.669, 18.202], [4.152, 4.413, 22.887], [4.2, 8.204, 20.791], [9.756, 5.609, 16.923], [7.747, 5.594, 17.884], [0.313, 9.656, 22.396], [8.284, 2.66, 22.59], [1.565, 2.66, 23.982], [2.71, 7.911, 24.412], [4.385, 6.286, 20.189], [5.004, 9.896, 18.622], [0.593, 2.652, 17.843], [6.766, 4.153, 14.119], [5.741, 2.958, 12.572], [5.897, 9.52, 14.264], [7.876, 9.37, 19.46], [8.969, 2.297, 18.458], [7.795, 8.246, 14.816], [4.832, 2.664, 18.285], [2.617, 5.659, 17.463], [8.296, 7.401, 12.842], [6.882, 8.93, 16.937], [8.826, 7.286, 16.349], [2.137, 4.646, 12.24], [7.071, 0.76, 17.74], [0.925, 8.418, 16.993], [2.374, 3.541, 16.752], [3.912, 2.948, 13.826], [3.798, 2.161, 16.312], [4.695, 9.137, 16.478], [10.235, 9.391, 15.333]]}, "notes_on_the_results": {"known_limit": "Where our DFT code holds a lanthanide's 4f shell in the core, it uses pslibrary's PAW files with an added f projector. That projector was set by agreement with VASP, so a repeat in VASP isn't wholly independent. "}, "run_times": ["melt and quench of 2 cells with the learned potential PET-MAD, 64 runs (165 atoms): 2,097 to 5,542 s each on 4 vCPUs (AMD EPYC, Intel Xeon).", "r²SCAN relaxation in our DFT code, 128 runs (165 atoms): 341 to 6,477 s each on 16 vCPUs (AMD EPYC, Intel Xeon).", "HSE06 single point in our DFT code, 4 runs (165 atoms): 601 to 777 s each on 16 vCPUs (AMD EPYC)."]}